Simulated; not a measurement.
{"formula": "Cs2SO4", "space_group": "Pnma", "property": "relaxed structure and ground state", "method": {"name": "r²SCAN", "program": "VASP 6.6.1", "in_general": "The crystal is relaxed with density functional theory in VASP, a plane-wave PAW code, using r²SCAN, a meta-GGA functional, with spin. DFT starts from a learned potential's guess (PET-MAD or PET-OMat) where that lies near the starting structure, and from the starting structure too where the guess goes far. A few collinear magnetic orders are tried wherever a moment survives, and the relaxation keeps the starting symmetry unless such an order lowers it. All this is at 0 K, for perfectly ordered crystals, without zero-point energy, spin–orbit coupling, a Hubbard U or long-range dispersion forces. VASP gives the energies, forces and stresses, and our own optimiser moves the atoms and the cell, with the stress corrected for the finite cutoff."}, "values": {"volume_Å3_per_atom": 20.28, "density_g_per_cm3": 4.23, "formation_energy_eV_per_atom": -2.042, "cohesive_energy_eV_per_atom": 4.26, "band_gap_eV": 6.03, "least_direct_gap_eV": 6.04, "magnetic_order": "none"}, "structure": {"cell": {"a": 8.281, "b": 6.259, "c": 10.959}, "sites": [["Cs", "4c", 0.0121, 0.25, 0.1984], ["Cs", "4c", 0.3264, 0.25, 0.9086], ["S", "4c", 0.2588, 0.25, 0.5829], ["O", "4c", 0.2028, 0.25, 0.4539], ["O", "4c", 0.4374, 0.25, 0.5882], ["O", "8d", 0.1951, 0.0563, 0.6448]], "relaxed_in": "r²SCAN", "starting_structure": "a measured one from the Crystallography Open Database", "before_relaxation": {"space_group": "Pnma", "cell": {"a": 8.239, "b": 6.256, "c": 10.937}, "sites": [["Cs", "4c", 0.0112, 0.25, 0.2015], ["Cs", "4c", 0.323, 0.25, 0.9094], ["S", "4c", 0.2594, 0.25, 0.5827], ["O", "4c", 0.2023, 0.25, 0.4546], ["O", "4c", 0.4374, 0.25, 0.5867], ["O", "8d", 0.1961, 0.0576, 0.6446]]}}, "measured": ["Measured at an unlisted temperature: a = 8.239 Å, b = 6.256 Å and c = 10.937 Å (Weber et al., Journal of Physics: Condensed Matter 1, 8543, 1989; COD 1530987). The relaxed volume is 0.8% larger. In the measured cell, the relaxed fractional coordinates put every atom within 0.04 Å of its measured place."], "notes_on_the_results": {"notes": ["Relaxed Cs₂SO₄: space group Pnma, 28 atoms in the primitive cell, 20.28 Å³ per atom, 4.23 g/cm³", "Neighbours: Cs1 has 9 O at 3.06 to 3.38 Å. Cs2 has 11 O at 3.18 to 3.63 Å [2 more O at 4.29 Å]. S has 4 O (1 at 1.48 and 3 at 1.49 Å). O1 has 1 S at 1.49 Å and 5 Cs at 3.06 to 3.46 Å. O2 has 1 S at 1.48 Å and 5 Cs at 3.20 to 3.63 Å. O3 has 1 S at 1.49 Å and 5 Cs at 3.09 to 3.34 Å. The shortest Cs–S distance is 3.58 Å.", "Formation energy: −2.042 eV per atom, from bcc Cs (space group Im-3m), orthorhombic S₈ (space group Fddd) and O₂ molecules.", "Cohesive energy: 4.26 eV per atom, from free atoms. The elements' own are Cs 0.69, S 2.93, O 2.81.", "Magnetism: no moments survive from a start with parallel spins.", "Band gap (r²SCAN): 6.03 eV, indirect, from a point near k = (0, 0.25, 0) to Γ. At their nearest, the two edges' k-points lie 0.25 Å⁻¹ apart. The least direct gap is 6.04 eV, at Γ. Here k is in the reciprocal axes of the conventional cell."]}, "run_times": {"this_calculation": ["VASP, r²SCAN single point (28 atoms, 12 k-points, spin-polarised, light settings): 9.5 min on 4 vCPUs (Intel Xeon).", "VASP, r²SCAN single point (28 atoms, 36 k-points): 2.6 min on 16 vCPUs (Intel Xeon).", "The learned potential PET-OMat, finite-difference Hessian to precondition DFT's relaxation (28 atoms): 7 s on 4 vCPUs (AMD EPYC).", "VASP, r²SCAN relaxation (28 atoms, 12 k-points, 5 steps): 7.6 min on 16 vCPUs (AMD EPYC).", "VASP, r²SCAN single point with band energies (28 atoms, 24 k-points, bands at 54 k-points): 13 min on 16 vCPUs (AMD EPYC).", "Together these used 6.9 vCPU-hours."]}}